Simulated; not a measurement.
{"formula": "BaPd2Ga3", "space_group": "Cmcm", "property": "optical response and colour of a metal", "method": {"name": "r²SCAN", "program": "dft", "known_error": "In our tests on 21 metals, its reflectance near 633 nm missed the measured one by 4 percentage points in the median, but by 19 to 28 in copper, TiN and AuAl₂, and in an earlier test by 38 in VN."}, "notes": ["The spectrum is that of independent particles, without local fields or spin–orbit coupling. The free electrons' damping isn't calculated, but taken as 0.1 eV. The transitions between bands are smeared by 0.1 eV, and their lifetimes, which would smooth peaks and dips, are left out.", "A reflectance is a flat surface's at normal incidence, and the colour is that of its mirror reflection in daylight. They and ε are means over polarisations. The film is free-standing and has that mean ε, and the sunlight is AM1.5G. The sphere is far smaller than the wavelength, and a value for a range is a mean over photon energy.", "The lowest plasmon is taken as the first energy at which ε₁ rises through zero with an ε₂ under 2, or under 5 if that zero is sharp. The strongest peak of energy loss can lie far higher. Over 8 eV ε₁ often grazes zero, so the plasmon can be many eV wide, and another zero could have counted. Its energy hasn't been tested against measurement."], "values": {"unscreened_plasma_energy_of_free_electrons_eV": 3.69, "least_unscreened_plasma_energy_over_polarisations_eV": 3.63, "polarisation_of_plasmon_and_onset": "none, as they are those of the mean ε", "lowest_plasmon_eV": 11.86, "interband_onset_eV": null, "reflectance_percent": {"450 nm": 50, "550 nm": 58, "633 nm": 56, "650 nm": 55}, "permittivity_at_633_nm": {"ε1": -2.8, "ε2": 19}, "interband_ε2": {"0.5 eV": 68, "0.75 eV": 44, "1 eV": 24, "1.25 eV": 21, "1.5 eV": 24, "2 eV": 19, "3 eV": 11, "5 eV": 6.5}, "plasmonic_quality_−ε1/ε2_at_633_nm": 0.15, "colour_CIELAB": {"L*": 80, "a*": -2, "b*": 6, "C*": 7}, "sunlight_absorbed_by_an_opaque_piece_percent": 41, "daylight_through_a_10_nm_film_percent": 27, "width_of_hyperbolic_range_eV": 0.0, "absorption_of_a_small_sphere_in_water_um2_per_um3": {"400 to 700 nm": 20, "700 to 1350 nm": 6.0}, "mean_interband_ε2_from_800_to_2500_nm": 33}, "structure": {"cell": {"a": 10.718, "b": 8.08, "c": 5.562}, "sites": [["Ba", "4c", 0, 0.1571, 0.25], ["Pd", "8e", 0.2994, 0, 0], ["Ga", "4c", 0, 0.5782, 0.25], ["Ga", "8g", 0.1921, 0.7783, 0.25]], "relaxed_in": "r²SCAN", "starting_structure": "a calculated one from the Alexandria database"}, "ground_state": {"method": "r²SCAN", "program": "dft", "energy_above_hull_meV_per_atom": 0, "magnetic_order": "none"}, "notes_on_the_results": {"notes": ["The free electrons' plasma energy is 3.69 eV (3.7 along a, 3.8 along b and 3.6 along c). The mean ε₁ first rises through zero at 1.28 eV, but with an ε₂ of 23 that is too damped to count as a plasmon. The lowest zero that is sharp, or has little loss, is the plasmon at 11.86 eV.", "The mean ε₂ of the transitions between bands is already over 1 at 0.3 eV, the lowest energy that is looked at, so no onset is given. A clear window, in which it stays under 1 just above the plasmon, is looked for only where the plasmon lies under 5 eV.", "At 633 nm, by axis, ε is −7.9 + 22i along a, −3.9 + 19i along b and 3.2 + 17i along c. Depending on the polarisation, it reflects 63% along a, 57% along b and 48% along c, a contrast of 14 points by the unrounded values.", "The absorption of a small sphere of it in water has no strong, clear peak between 0.5 and 5 eV, but rises to 72 μm² per μm³ by 5 eV. The sphere's plasmon needs ε₁ near −3.5 and a small ε₂.", "From 1.13 eV to 2.90 eV, ε₁ is negative for one polarisation and positive for another, and that is the widest of several such stretches. But to count as hyperbolic it has to be larger in size than ε₂ in both, and no such range is 0.05 eV wide. Within that stretch it comes nearest at 1.27 eV, where ε is 1.6 + 28i along a, −8.1 + 23i along b and 5.7 + 16i along c."]}, "run_times": {"this_property": ["r²SCAN single point with independent-particle optics (12 atoms, 240 k-points, 120-point k-mesh for the optics, 187 bands, k·p interpolation between the k-points): 2.2 min on 4 vCPUs (AMD EPYC)."]}}